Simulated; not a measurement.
{"formula": "ZrSb4O12", "space_group": "I4/mmm", "property": "relaxed structure and formation energy", "method": {"name": "r²SCAN", "program": "our DFT code", "known_error": "On oxides and halides in our tests, it missed measured formation enthalpies by 0.07 eV per atom and volumes by 1% on average. Its competing phases and elements may have used one too. Put on one zero, their energies agreed within 0.13 meV per atom in nine of ten, but about one magnetic run in fifty ended in another state."}, "notes": ["A learned potential took the relaxation's first steps, and DFT finished it. No distortion of lower symmetry was looked for, except any that an order of spins or orbitals brings, so the crystal may be unstable against one.", "The values with spin–orbit coupling rest on a further run, with no atom moved. All the others leave it out. In our tests on six compounds, our DFT code and VASP differed by 0.01 eV per atom on average in the coupling's effect on the formation energy.", "The hull is built from a list of measured and predicted phases of these elements, in the same method. Most of those were relaxed by a learned potential and then loosely by DFT, which in a few left the potential's cell as it was.", "In our tests the cohesive energies of 22 transition metals missed by 0.4 eV per atom on average, and a compound carries its elements' errors in proportion.", "A label such as O1 counts that element's sites, in the structure's order.", "The formation energy is relative to ω-Zr (lower in r²SCAN than its usual form), rhombohedral Sb and O₂ molecules.", "Our list of phases has no other structure of this formula, so none was compared.", "The gap in r²SCAN is typically 20 to 30% too narrow, by our tests."], "values": {"formation_energy_eV_per_atom": -1.752, "energy_above_hull_meV_per_atom": 74, "cohesive_energy_eV_per_atom": 4.69, "band_gap_eV": 2.01, "gap_is_direct": false, "least_direct_gap_eV": 2.07, "density_g_per_cm3": 5.86, "volume_Å3_per_atom": 12.85, "magnetic_order": "none", "formation_energy_with_spin_orbit_eV_per_atom": -1.742, "band_gap_with_spin_orbit_eV": 2.01, "least_direct_gap_with_spin_orbit_eV": 2.08, "dimensions_of_bonding": 3, "is_polar": false, "nearest_neighbours_Å": {"Sb–O": 1.93, "Zr–O": 2.24}, "neighbours": {"Zr": "8 O at 2.24 Å [ZrO₈ cube]", "Sb": "6 O (2 at 1.93 and 4 at 2.00 Å) [SbO₆ octahedron, angles 80 to 100°]", "O1": "2 Sb at 1.93 Å (145° apart)", "O2": "2 Sb at 2.00 Å (149° apart) and 1 Zr at 2.24 Å"}, "shortest_distances_of_other_pairs_Å": {"Zr–Sb": 3.29, "Sb–Sb": 3.68}, "lowest_mixture_of_other_formulas": [{"formula": "Sb2O5", "space_group": "C2/c", "share_of_atoms": 0.824, "formation_energy_eV_per_atom": -1.415}, {"formula": "ZrO2", "space_group": "P2_1/c", "share_of_atoms": 0.176, "formation_energy_eV_per_atom": -3.742, "structure_is_from": "the Materials Project"}], "energy_above_that_mixture_meV_per_atom": 74}, "structure": {"cell": {"a": 7.705, "c": 7.358}, "sites": [["Zr", "2a", 0, 0, 0], ["Sb", "8f", 0.25, 0.25, 0.25], ["O", "8h", 0.3035, 0.3035, 0], ["O", "16n", 0, 0.2344, 0.1803]], "relaxed_in": "r²SCAN", "before_relaxation": {"source": "a calculated one from the Alexandria database", "space_group": "I4/mmm", "cell": {"a": 7.808, "c": 7.458}, "sites": [["Zr", "2a", 0, 0, 0], ["Sb", "8f", 0.25, 0.25, 0.25], ["O", "8h", 0.3053, 0.3053, 0], ["O", "16n", 0, 0.2342, 0.1791]]}}, "notes_on_the_results": {"notes": ["Through its 8 O, Zr shares edges with 8 Sb. Through its 6 O, Sb shares edges with 2 Zr, and corners with 6 Sb (Sb–O–Sb 145 to 149°).", "No moments survive from a start with parallel spins.", "The band gap is indirect, from a point near k = (0, 0, 0.33) to Γ. At their nearest, the two edges' k-points lie 0.28 Å⁻¹ apart. The least direct gap lies at Γ. Here k is in the reciprocal axes of the conventional cell."]}, "run_times": {"relaxation_and_ground_state": ["The learned potential PET-MAD, first guess at the structure, which DFT may not use (17 atoms): 10 s on 4 vCPUs (Intel Xeon).", "Our DFT code, r²SCAN single point, 3 runs (17 atoms): from 7 s (3×3×3 k-mesh) to 15 s (192 k-points) on 4 vCPUs (AMD EPYC), summing to 31 s.", "Our DFT code, r²SCAN relaxation (17 atoms, 45 k-points, 5 steps): 11 s on 4 vCPUs (AMD EPYC).", "Our DFT code, r²SCAN single point with band energies, 2 runs (17 atoms, 45 k-points): 9 s (bands at 9 k-points) and 14 s (bands at 37 k-points) on 4 vCPUs (AMD EPYC).", "Our DFT code, r²SCAN+SOC single point with band energies (17 atoms, 3×3×3 k-mesh, bands at 10 k-points): 10 s on 16 vCPUs (AMD EPYC).", "Together these used 7.7 vCPU-minutes."]}}